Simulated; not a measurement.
{"material": "I4/mmm WSi₂(101) on P-6m2 LiPd(10-11)", "family": "joints between two conductors", "design": {"substrate": "LiPd", "film": "WSi2", "fit": 1}, "method": "One abrupt interface between two stoichiometric slabs in vacuum, at 0 K, with the film strained to the substrate. Indices are on the axes of each space group's standard setting. Each crystal was relaxed beforehand in r²SCAN+rVV10 in VASP. The learned potential PET-MAD ranked its faces and endings, and with D3 chose the arrangement, and but for magnetic metals and some other magnets set the film's thinning and inner displacements and each slab's far face, which DFT holds as they are. r²SCAN+rVV10 in our DFT code (PAW, 480 eV, dipole correction) relaxed up to 6 Å on each side of the interface, and the same atoms of each slab alone, for up to three pairs of endings. The values are those of the pair with the highest work of separation less the cost of its two cuts, which is the potential's less what the bare slabs gain in DFT.", "check_against_measurements": {"summary": "The works were compared with published values for 30 pairs. The 6 pairs of solid elements, whose values rest on estimated surface energies, were 0.27 J/m² off (root mean square), but the 24 of a metal on a carbide, nitride or boride, mostly measured as liquid drops and then raised by 28% (the median by which the solid metals' calculated surface energies exceed their liquids' measured surface tensions), were 1.3 J/m² too high on average, and their differences hardly beat predicting none (1.15 against 1.26 J/m²). The work functions of 41 faces, nearly all of elements, were 0.31 eV off, and 0.11 eV too low on average. Works between other compounds, and the distance, are unchecked. About a fifth of the library was added after this comparison: most of its magnets, ordered alloys and semimetals, every crystal of over 24 atoms, and those with Pr, Nd or a noble gas.", "properties": {"work of separation": {"bar": "missed, with an error in a change of 1.18 J/m², against a bar of 0.45 and 1.44 for predicting no change", "least_change_taken_as_resolved": "1.45 J/m²"}, "contact potential": {"bar": "missed, with an error in a change of 0.41 eV, against a bar of 0.30 and 0.82 for predicting no change", "least_change_taken_as_resolved": "0.45 eV"}}}, "warnings": ["Nothing tests how far the two crystals would react in time, or whether this interface could be grown. Other faces, endings or oxygen contents can give very different values."], "substrate": {"formula": "LiPd", "space_group": "P-6m2", "lattice_lengths_A": [2.76, 2.76, 4.127], "face": "(10-11)", "cells_in_the_ending": 1, "outer_planes_before_relaxing": "Li, Pd at 0.3 Å, Li at 2.1 Å, Pd at 2.4 Å", "on_the_relaxed_bare_face": "each element's outermost atom lies at a depth of 0.0 Å for Li and 0.6 Å for Pd", "bare_work_function_eV": 3.7}, "film": {"formula": "WSi2", "space_group": "I4/mmm", "lattice_lengths_A": [3.204, 3.204, 7.795], "face": "(101)", "cells_in_the_ending": 1, "outer_planes_before_relaxing": "Si, W at 1.0 Å, Si at 2.0 Å, Si at 3.0 Å", "on_the_relaxed_bare_face": "each element's outermost atom lies at a depth of 0.0 Å for Si and 1.0 Å for W", "note": "The lattice lengths are the unstrained crystal's, and the bare levels the strained film's.", "bare_work_function_eV": 5.19}, "fit": "3 cells of WSi₂(101) on 3 of LiPd(10-11), with [13-1] along [1-10-1], in 39.5 Å² and 72 atoms; the film is strained by −0.7% and −1.7% in the plane and +0.8% along its normal", "values": {"work_of_separation_J_per_m2": 2.86, "shortest_distance_across_A": 2.34, "contact_potential_eV": 1.49}, "standard_errors": {}, "definitions": {"work_of_separation_J_per_m2": "The energy to part the interface into two relaxed slabs, with the film still strained.", "shortest_distance_across_A": "The shortest distance between an atom of the substrate and one of the film.", "contact_potential_eV": "The film's work function less the substrate's, on the bare faces that join."}, "search": ["the learned potential PET-MAD, with D3's dispersion, relaxed 32 placings, and has a work of separation of 3.22 J/m² for this one", "LiPd ends, before relaxing and in one cell of its face, in Li, Pd at 0.3 Å, Li at 2.1 Å, Pd at 2.4 Å", "WSi₂ ends, before relaxing and in one cell of its face, in Si, W at 1.0 Å, Si at 2.0 Å, Si at 3.0 Å"], "other_endings": [], "bonding": "shortest distance across 2.34 Å (Si–Pd, the film's atom first); contacts within 1.17 times their covalent radii and 0.7 Å of both atoms' shortest: Si–Pd 10.1 per nm² at 2.34–2.47 Å, Si–Li 7.6 per nm² at 2.39–2.54 Å, W–Li 5.1 per nm² at 2.74–2.80 Å, W–Pd 5.1 per nm² at 3.06–3.07 Å", "structure": {"cell_A": [[-4.14, -4.77, 0.0], [4.14, -4.77, 0.0], [0.0, 0.0, 36.0]], "symbols": "Pd Li Pd Li Pd Li Pd Li Pd Li Pd Li Pd Li Pd Li Pd Li Pd Li Pd Li Pd Li Pd Li Pd Li Pd Li Pd Li Pd Li Pd Li Si W Si Si W Si Si W Si Si W Si Si W Si Si W Si Si W Si Si W Si Si W Si Si W Si Si W Si Si W Si", "substrate_atoms": 36, "positions_from_the_learned_potential_A": [[0.01, -3.91, 6.58], [0.0, -1.38, 6.57], [-1.38, -2.65, 8.54], [2.76, -4.89, 8.81], [0.0, -1.44, 10.59], [-1.38, -3.63, 10.89], [2.76, -4.99, 12.62], [-0.01, -2.43, 12.95], [-1.39, -3.76, 14.8], [2.8, -5.95, 15.0], [0.09, -2.52, 16.84], [-1.73, -5.11, 17.23], [2.77, -3.91, 6.58], [-1.38, -6.15, 6.57], [1.38, -2.65, 8.54], [-2.76, -4.89, 8.81], [-1.38, -6.21, 10.59], [1.38, -3.63, 10.89], [-2.75, -4.97, 12.61], [-1.37, -7.16, 12.94], [1.38, -3.77, 14.66], [-2.73, -5.96, 14.87], [-1.36, -7.38, 16.66], [1.59, -4.7, 17.16], [-2.75, -3.91, 6.58], [1.38, -6.15, 6.57], [0.0, -7.42, 8.54], [-0.0, -4.89, 8.81], [1.38, -6.21, 10.59], [-0.0, -8.4, 10.89], [-0.01, -4.99, 12.66], [1.42, -7.16, 12.96], [0.02, -8.47, 14.57], [0.08, -5.93, 15.12], [1.57, -7.26, 17.05], [0.17, -9.24, 16.75], [-1.5, -7.24, 29.43], [0.89, -7.24, 28.46], [-0.87, -5.65, 27.56], [1.5, -2.47, 26.56], [-0.27, -7.24, 25.53], [-2.04, -5.65, 24.56], [0.32, -5.65, 23.56], [-1.45, -7.24, 22.59], [0.91, -7.25, 21.58], [-0.86, -5.66, 20.57], [-2.62, -4.06, 19.67], [-0.2, -7.21, 18.66], [-1.5, -4.06, 29.43], [0.89, -4.06, 28.46], [-0.87, -2.47, 27.56], [-2.64, -4.06, 26.56], [-0.27, -4.06, 25.53], [-2.04, -2.47, 24.56], [0.32, -2.47, 23.57], [-1.45, -4.06, 22.59], [0.92, -4.05, 21.57], [-0.85, -2.47, 20.62], [1.52, -5.67, 19.7], [-0.23, -3.98, 18.77], [2.64, -5.65, 29.43], [-3.25, -5.65, 28.46], [3.27, -4.06, 27.56], [1.5, -5.65, 26.56], [-0.27, -0.88, 25.53], [2.1, -4.06, 24.56], [0.32, -8.83, 23.56], [2.69, -5.65, 22.59], [-3.22, -5.65, 21.56], [3.29, -4.06, 20.55], [1.54, -2.47, 19.66], [-0.27, -1.0, 18.7]], "relaxed_positions_A": [[0.01, -3.91, 6.58], [0.0, -1.38, 6.57], [-1.38, -2.65, 8.54], [2.76, -4.89, 8.81], [0.0, -1.44, 10.59], [-1.38, -3.63, 10.89], [2.76, -4.98, 12.62], [-0.01, -2.41, 12.96], [-1.37, -3.74, 14.81], [2.81, -5.93, 15.03], [0.1, -2.51, 16.87], [-1.73, -5.21, 17.33], [2.77, -3.91, 6.58], [-1.38, -6.15, 6.57], [1.38, -2.65, 8.54], [-2.76, -4.89, 8.81], [-1.38, -6.21, 10.59], [1.38, -3.63, 10.89], [-2.74, -4.97, 12.61], [-1.37, -7.15, 12.94], [1.38, -3.76, 14.66], [-2.7, -5.97, 14.91], [-1.31, -7.41, 16.65], [1.58, -4.68, 17.19], [-2.75, -3.91, 6.58], [1.38, -6.15, 6.57], [0.0, -7.42, 8.54], [-0.0, -4.89, 8.81], [1.38, -6.21, 10.59], [-0.0, -8.4, 10.89], [-0.01, -4.98, 12.66], [1.42, -7.15, 12.97], [0.03, -8.48, 14.57], [0.1, -5.92, 15.16], [1.61, -7.26, 17.1], [0.22, -9.27, 16.79], [-1.51, -7.26, 29.51], [0.87, -7.26, 28.54], [-0.89, -5.67, 27.64], [1.48, -2.49, 26.64], [-0.29, -7.26, 25.61], [-2.06, -5.67, 24.64], [0.3, -5.67, 23.63], [-1.47, -7.26, 22.65], [0.89, -7.26, 21.64], [-0.87, -5.68, 20.61], [-2.62, -4.06, 19.72], [-0.2, -7.25, 18.7], [-1.51, -4.08, 29.51], [0.87, -4.08, 28.54], [-0.89, -2.49, 27.64], [-2.66, -4.08, 26.64], [-0.29, -4.08, 25.61], [-2.06, -2.49, 24.64], [0.31, -2.49, 23.64], [-1.47, -4.08, 22.66], [0.9, -4.07, 21.64], [-0.86, -2.48, 20.67], [1.51, -5.69, 19.74], [-0.24, -3.99, 18.82], [2.63, -5.67, 29.51], [-3.27, -5.67, 28.54], [3.25, -4.08, 27.64], [1.48, -5.67, 26.64], [-0.29, -0.9, 25.61], [2.08, -4.08, 24.64], [0.3, -8.85, 23.63], [2.67, -5.67, 22.65], [-3.24, -5.67, 21.63], [3.27, -4.08, 20.59], [1.53, -2.48, 19.7], [-0.26, -1.0, 18.76]], "largest_force_eV_per_A": 0.028}, "run_times": ["structure search with the learned potential PET-MAD and D3 (72 atoms): 139 s on 16 vCPUs (AMD EPYC).", "r²SCAN+rVV10 relaxation of a slab in our DFT code, 3 runs (36 to 72 atoms): 39 to 158 s each on 16 vCPUs (AMD EPYC, Intel Xeon).", "r²SCAN+rVV10 single point of a slab in our DFT code, 3 runs (36 to 72 atoms): 23 to 113 s each on 16 vCPUs (AMD EPYC, Intel Xeon)."]}